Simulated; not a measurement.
{"formula": "CaPt3Al5", "space_group": "Cmcm", "property": "relaxed structure and formation energy", "method": {"name": "r²SCAN", "program": "our DFT code", "known_error": "On alloys and other crystals with few anions or none in our tests, it missed measured formation enthalpies by 0.05 eV per atom and volumes by 1.5% on average. Its competing phases and elements may have used any of our builds. Put on one zero, their energies agreed within 0.13 meV per atom in nine of ten, but about one magnetic run in fifty ended in another state."}, "notes": ["A learned potential took the relaxation's first steps, and DFT finished it. No distortion of lower symmetry was looked for, except any that an order of spins or orbitals brings, so the crystal may be unstable against one.", "The values with spin–orbit coupling rest on a further run, with no atom moved. All the others leave it out. In our tests on six compounds, our DFT code and VASP differed by 0.01 eV per atom on average in the coupling's effect on the formation energy.", "The hull is built from a list of measured and predicted phases of these elements, in the same method. Most of those were relaxed by a learned potential and then loosely by DFT, which in a few left the potential's cell as it was.", "In our tests the cohesive energies of 22 transition metals missed by 0.4 eV per atom on average, and a compound carries its elements' errors in proportion.", "The states at the Fermi level are averaged over about 0.1 eV.", "A label such as Pt1 counts that element's sites, in the structure's order.", "The formation energy is relative to fcc Ca, fcc Pt and fcc Al."], "structure": {"cell": {"a": 4.047, "b": 12.851, "c": 12.666}, "sites": [["Ca", "4c", 0, 0.1544, 0.25], ["Pt", "4c", 0, 0.875, 0.25], ["Pt", "8f", 0, 0.3899, 0.5427], ["Al", "4a", 0, 0, 0], ["Al", "8f", 0, 0.2014, 0.5633], ["Al", "8f", 0, 0.4396, 0.1483]], "relaxed_in": "r²SCAN", "before_relaxation": {"source": "a calculated one from the Alexandria database", "space_group": "Cmcm", "cell": {"a": 4.04, "b": 12.97, "c": 12.799}, "sites": [["Ca", "4c", 0, 0.1539, 0.25], ["Pt", "4c", 0, 0.8725, 0.25], ["Pt", "8f", 0, 0.3895, 0.5434], ["Al", "4a", 0, 0, 0], ["Al", "8f", 0, 0.2013, 0.5639], ["Al", "8f", 0, 0.4398, 0.1487]]}}, "values": {"formation_energy_eV_per_atom": -0.952, "energy_above_hull_meV_per_atom": 85, "cohesive_energy_eV_per_atom": 5.07, "band_gap_eV": 0.0, "states_at_fermi_level_per_eV_per_atom": 0.35, "unenhanced_sommerfeld_coefficient_mJ_per_K2_per_mol_of_atoms": 0.83, "density_g_per_cm3": 7.67, "volume_Å3_per_atom": 18.3, "magnetic_order": "none", "formation_energy_with_spin_orbit_eV_per_atom": -0.939, "band_gap_with_spin_orbit_eV": 0.0, "states_at_fermi_level_with_spin_orbit_per_eV_per_atom": 0.35, "dimensions_of_bonding": 3, "is_polar": false, "nearest_neighbours_Å": {"Pt–Al": 2.44, "Ca–Pt": 3.36}, "neighbours": {"Ca": "7 Pt (4 at 3.36, 2 at 3.48 and 1 at 3.59 Å), 14 Al at 3.62 to 4.01 Å and 2 Ca at 4.05 Å", "Pt1": "6 Al (4 at 2.54 and 2 at 2.56 Å) and 3 Ca (2 at 3.48 and 1 at 3.59 Å) [2 more Al at 3.55 Å]", "Pt2": "7 Al at 2.44 to 2.70 Å, 1 Pt at 3.03 Å and 2 Ca at 3.36 Å", "Al1": "4 Pt at 2.53 Å, 6 Al (2 at 2.71 and 4 at 2.87 Å) and 2 Ca at 3.74 Å [2 more Pt at 3.55 Å]", "Al2": "4 Pt (1 at 2.44, 1 at 2.56 and 2 at 2.70 Å), 5 Al (1 at 2.71, 2 at 2.87 and 2 at 2.92 Å) and 2 Ca at 3.62 Å", "Al3": "4 Pt (1 at 2.50, 2 at 2.54 and 1 at 2.57 Å), 5 Al (1 at 2.58, 2 at 2.87 and 2 at 2.92 Å) and 2 Ca at 3.66 Å"}, "lowest_mixture_of_other_formulas": [{"formula": "Ca2Pt7Al12", "space_group": "P-6", "share_of_atoms": 0.875, "formation_energy_eV_per_atom": -1.014, "structure_is_from": "Alexandria"}, {"formula": "CaPt2Al2", "space_group": "I4/mmm", "share_of_atoms": 0.069, "formation_energy_eV_per_atom": -1.108, "structure_is_from": "OQMD"}, {"formula": "CaPtAl2", "space_group": "Cmcm", "share_of_atoms": 0.056, "formation_energy_eV_per_atom": -0.933, "structure_is_by_analogy": true}], "energy_above_that_mixture_meV_per_atom": 64}, "notes_on_the_results": {"notes": ["The crystal lies 85 meV per atom above another structure of this formula, one built by analogy with a form of CePt₃Al₅, in space group Pnma. That structure has a formation energy of −1.036 eV per atom and 17.2 Å³ per atom, and is listed with 36 atoms in its primitive cell. On its own mesh of k-points, that structure's gap is zero in r²SCAN.", "No lower state came from starting with parallel spins."]}, "run_times": {"relaxation_and_ground_state": ["The learned potential PET-MAD, first guess at the structure, which DFT may not use (18 atoms): 9 s on 4 vCPUs (AMD EPYC).", "Our DFT code, r²SCAN single point, 2 runs (18 atoms): 27 s (96 k-points, light settings) and 31 s (40 k-points, spin-polarised) on 4 vCPUs (Intel Xeon).", "Our DFT code, r²SCAN single point, 3 runs (18 atoms): from 11 s (96 k-points, spin-polarised, light settings) to 20 s (288 k-points) on 16 vCPUs (Intel Xeon), summing to 48 s.", "Our DFT code, r²SCAN relaxation, 2 runs (18 atoms): 21 s (108 k-points, 5 steps) and 41 s (288 k-points, 6 steps) on 16 vCPUs (Intel Xeon).", "Our DFT code, r²SCAN single point with band energies (18 atoms, 180 k-points, bands at 124 k-points): 19 s on 16 vCPUs (Intel Xeon).", "Our DFT code, r²SCAN single point with density of states (18 atoms, 96 k-points, 768-point k-mesh for the density of states): 12 s on 16 vCPUs (Intel Xeon).", "Our DFT code, r²SCAN+SOC single point with density of states (18 atoms, 96 k-points, 768-point k-mesh for the density of states): 1.8 min on 16 vCPUs (Intel Xeon).", "Together these used 70 vCPU-minutes."]}}